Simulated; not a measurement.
{"formula": "C14H14BrNO", "space_group": "P-1", "property": "relaxed structure and formation energy", "method": {"name": "r²SCAN+rVV10", "program": "dft", "known_error": "On molecular and organic crystals with hydrogen in our tests, none with a Hubbard U, it put 14 formation energies 0.1 eV per atom below their measured enthalpies, and made volumes 5% too small, on average. Its competing phases and elements may have used any of our builds. Put on one zero, their energies agreed within 0.13 meV per atom in nine of ten, but about one magnetic run in fifty ended in another state."}, "notes": ["DFT took every step of the relaxation. No distortion of lower symmetry was looked for, except any that an order of spins or orbitals brings, so the crystal may be unstable against one.", "The hull is built from a list of measured and predicted phases of these elements, in the same method. Most of those were relaxed by a learned potential and then loosely by DFT, which in a few left the potential's cell as it was.", "The formation energy leaves out zero-point energy, which matters with so much hydrogen.", "The cohesive energy is relative to free atoms, and not to free molecules.", "An organic compound can lie far above the hull and still keep, since its bonds change only over high barriers.", "The groups are judged by their atoms' distances, and leave out bonds to metals.", "A label such as C1 counts that element's sites, in the structure's order.", "The formation energy is relative to graphite, H₂ molecules, O₂ molecules, N₂ molecules and solid Br₂.", "Our list of phases has no other structure of this formula, so none was compared.", "In a crystal of molecules, the gap in r²SCAN+rVV10 was typically 35 to 45% narrower than by G₀W₀ in our tests."], "caution": "Some of these results are doubtful; see the notes after them.", "structure": {"cell": {"a": 7.983, "b": 8.804, "c": 9.576, "alpha": 66.94, "beta": 74.68, "gamma": 79.09}, "sites": [["C", "2i", 0.0035, 0.2121, 0.1713], ["C", "2i", -0.0071, 0.5986, 0.7041], ["C", "2i", 0.0608, 0.3494, 0.167], ["C", "2i", 0.1004, 0.691, 0.5738], ["C", "2i", 0.1573, 1.0215, 0.6956], ["C", "2i", 0.1598, 0.8365, 0.566], ["C", "2i", 0.2589, 0.1248, 0.5648], ["C", "2i", 0.2669, 0.9357, 0.4347], ["C", "2i", 0.3014, 0.2763, 0.5609], ["C", "2i", 0.319, 0.0804, 0.4293], ["C", "2i", 0.4007, 0.3754, 0.429], ["C", "2i", 0.428, 0.1843, 0.2973], ["C", "2i", 0.4706, 0.3286, 0.2965], ["C", "2i", 0.4118, 0.5607, 0.8383], ["H", "2i", 0.054, 0.5124, 0.2891], ["H", "2i", 0.0394, 0.1665, 0.0769], ["H", "2i", 0.1093, 1.0478, 0.8013], ["H", "2i", 0.1498, 0.4169, 0.0633], ["H", "2i", 0.1421, 0.6602, 0.4699], ["H", "2i", 0.2558, 0.3079, 0.6642], ["H", "2i", 0.3059, 0.8979, 0.3346], ["H", "2i", 0.3232, 0.0646, 0.9707], ["H", "2i", 0.3156, 0.5225, 0.799], ["H", "2i", 0.4311, 0.4936, 0.4219], ["H", "2i", 0.3458, 0.6205, 0.9213], ["H", "2i", 0.4668, 0.1852, 0.901], ["H", "2i", 0.4776, 0.1482, 0.1965], ["H", "2i", 0.5129, 0.5538, 0.1034], ["O", "2i", 0.3433, 0.1805, 0.9109], ["N", "2i", 0.1067, 0.8821, 0.6971], ["Br", "2i", 0.2254, 0.8013, 0.1182]], "relaxed_in": "r²SCAN+rVV10", "before_relaxation": {"source": "a measured one from the Crystallography Open Database", "space_group": "P-1", "cell": {"a": 7.799, "b": 9.585, "c": 9.664, "alpha": 68.97, "beta": 70.92, "gamma": 83.34}, "sites": [["C", "2i", 0.0077, 0.2749, 0.1766], ["C", "2i", 0.0219, 0.5824, 0.6598], ["C", "2i", 0.0449, 0.3992, 0.1932], ["C", "2i", 0.1208, 0.6917, 0.5368], ["C", "2i", 0.1348, 0.9657, 0.7141], ["C", "2i", 0.1622, 0.8272, 0.549], ["C", "2i", 0.2346, 0.0806, 0.5955], ["C", "2i", 0.2642, 0.9411, 0.4266], ["C", "2i", 0.2713, 0.213, 0.6154], ["C", "2i", 0.3063, 0.0704, 0.4415], ["C", "2i", 0.3684, 0.324, 0.4932], ["C", "2i", 0.4068, 0.1902, 0.319], ["C", "2i", 0.4403, 0.3161, 0.3403], ["C", "2i", 0.4557, 0.5536, 0.7937], ["H", "2i", 0.0026, 0.5049, 0.3516], ["H", "2i", 0.053, 0.2637, 0.0794], ["H", "2i", 0.0888, 0.9742, 0.8125], ["H", "2i", 0.1149, 0.474, 0.1078], ["H", "2i", 0.1638, 0.6787, 0.4404], ["H", "2i", 0.2278, 0.2227, 0.7133], ["H", "2i", 0.3072, 0.9309, 0.3289], ["H", "2i", 0.332, 0.068, 0.962], ["H", "2i", 0.3654, 0.521, 0.7642], ["H", "2i", 0.3898, 0.4097, 0.5089], ["H", "2i", 0.3978, 0.5841, 0.8825], ["H", "2i", 0.446, 0.147, 0.957], ["H", "2i", 0.4521, 0.1836, 0.2198], ["H", "2i", 0.4622, 0.527, 0.1804], ["O", "2i", 0.3379, 0.1596, 0.9539], ["N", "2i", 0.099, 0.8397, 0.6963], ["Br", "2i", 0.2167, 0.7968, 0.0941]]}}, "values": {"formation_energy_eV_per_atom": -0.137, "energy_above_hull_meV_per_atom": 166, "cohesive_energy_eV_per_atom": 4.97, "band_gap_eV": 2.12, "gap_is_direct": false, "least_direct_gap_eV": 2.21, "density_g_per_cm3": 1.63, "volume_Å3_per_atom": 9.59, "magnetic_order": "none", "covalent_groups_of_non_metals_per_formula_unit": {"C14H12N": 1, "H2O": 1}, "dimensions_of_bonding": 0, "is_polar": false, "nearest_neighbours_Å": {"H–O": 0.97, "C–H": 1.08, "C–C": 1.35, "C–N": 1.36, "H–Br": 2.35}, "neighbours": {"C1 and C5": "1 H at 1.08 Å, 1 C at 1.35 to 1.38 Å and 1 N at 1.36 to 1.39 Å (C–C–N 121°)", "C2, C3, C4, C8, C9, C11 and C12": "1 H at 1.08 to 1.09 Å and 2 C at 1.35 to 1.43 Å (C–C–C 119 to 122°)", "C6": "2 C at 1.39 and 1.42 Å and 1 N at 1.40 Å", "C7, C10 and C13": "3 C at 1.37 to 1.49 Å", "C14": "3 H at 1.09 Å and 1 C at 1.49 Å", "H1, H2, H3, H4, H5, H6, H7, H9, H10, H11, H13 and H14": "1 C at 1.08 to 1.09 Å", "H8 and H12": "1 O at 0.97 Å, facing 1 Br at 2.35 to 2.44 Å (O–H···Br 170 to 179°)", "O": "2 H at 0.97 Å (105° apart)", "N": "3 C (1 at 1.36, 1 at 1.39 and 1 at 1.40 Å)", "Br": "1 H at 2.35 Å"}, "lowest_mixture_of_other_formulas": [{"formula": "C", "share_of_atoms": 0.387}, {"formula": "CH4", "space_group": "I-43m", "share_of_atoms": 0.323, "formation_energy_eV_per_atom": -0.258, "structure_is_from": "the Materials Project"}, {"formula": "NH4Br", "space_group": "P-43m", "share_of_atoms": 0.194, "formation_energy_eV_per_atom": -0.6, "structure_is_from": "the Materials Project"}, {"formula": "H2O", "space_group": "R-3", "share_of_atoms": 0.097, "formation_energy_eV_per_atom": -1.067, "structure_is_from": "the Materials Project"}], "energy_above_that_mixture_meV_per_atom": 166}, "measured": ["The calculation began from the structure of COD 7218503 (Stratford et al., CrystEngComm, 2014, doi:10.1039/C4CE01622J)."], "notes_on_the_results": {"notes": ["The crystal's relaxation moved far from the starting structure.", "Its volume ends 7% smaller and its cell's b ends 8% shorter than in the measured structure from which it began. The calculation leaves out thermal and zero-point expansion.", "The strongest bonds, judged by their lengths, form separate C₁₄H₁₂N and H₂O groups and single Br atoms, and the shortest contact between those is H–H at 2.12 Å. That joins two of one kind of part, and not parts of different kinds. Between atoms other than H it is C–O at 3.21 Å.", "Started from a learned potential's guess instead, DFT ends with 60 of the 62 atoms over 0.15 Å from the places that are given, by up to 1.14 Å for H, in a cell that is strained by up to 25%. That is 23 meV lower for all 62 atoms together, though on another k-mesh.", "No moments survive from a start with parallel spins.", "The band gap is indirect, from the zone-boundary point k = (0.5, 0.5, 0) to the zone-boundary point k = (0, 0, 0.5). The least direct gap lies at a point near k = (0.29, 0.49, −0.03). Here k is in the reciprocal axes of the conventional cell."]}, "run_times": {"relaxation_and_ground_state": ["The learned potential PET-MAD, first guess at the structure, which DFT may not use (62 atoms): 32 s on 4 vCPUs (Intel Xeon).", "r²SCAN+rVV10 single point, 2 runs (62 atoms, 18 k-points, spin-polarised): 14 to 15 s each on 16 vCPUs (AMD EPYC).", "r²SCAN+rVV10 relaxation, 7 runs (62 atoms): from 11 s (16 k-points, 2 steps) to 38 s (18 k-points, 14 steps) on 16 vCPUs (AMD EPYC), summing to 3.1 min.", "r²SCAN+rVV10 single point with band energies, 3 runs (62 atoms, 18 k-points): from 14 s (bands at 30 k-points) to 24 s (bands at 95 k-points) on 16 vCPUs (AMD EPYC), summing to 56 s.", "Together these used 75 vCPU-minutes."]}}